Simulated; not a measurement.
{"formula": "C14H10N6S4Zn", "space_group": "P2_12_12", "property": "point defect", "of": {"defect": "S vacancy", "site": ["S", "4c", 0.2468, 0.5581, 0.206]}, "method": {"name": "DD-RSH-CAM supercell at one k-point, with the atoms held where r²SCAN+rVV10 left them after a search in PBEsol, and corrected for its size", "program": "VASP 6.6.1, with our DFT code for the band gap and the permittivities, and pydefect 0.10.1 for the correction", "known_error": "Seven anion vacancies' levels were 0.2 eV from measured ones on average."}, "caution": "Some of these results are doubtful; see the notes after them.", "values": {"host_band_gap_eV": 4.25, "stable_charges": [0], "transition_levels": []}, "structure": {"cell": {"a": 12.85, "b": 12.652, "c": 5.391}, "sites": [["Zn", "2a", 0, 0, 0.1842], ["C", "4c", 0.0343, 0.3807, 0.132], ["C", "4c", 0.0365, 0.4551, 0.9413], ["C", "4c", 0.0817, 0.8233, 0.8363], ["C", "4c", 0.1022, 0.2967, 0.1247], ["C", "4c", 0.109, 0.4448, 0.7505], ["C", "4c", 0.17, 0.0547, 0.5684], ["C", "4c", 0.1766, 0.3604, 0.7536], ["N", "4c", 0.047, 0.8834, 0.9802], ["N", "4c", 0.1107, 0.0511, 0.4029], ["N", "4c", 0.1705, 0.2893, 0.9375], ["H", "4c", 0.0225, 0.6151, 0.2801], ["H", "4c", 0.1033, 0.2334, 0.2596], ["H", "4c", 0.1153, 0.5029, 0.6039], ["H", "4c", 0.217, 0.2228, 0.9279], ["H", "4c", 0.2362, 0.3465, 0.6144], ["S", "4c", 0.1294, 0.7381, 0.6433], ["S", "4c", 0.2468, 0.5581, 0.206]], "relaxed_in": "r²SCAN+rVV10", "starting_structure": "a measured one from the Crystallography Open Database"}, "ground_state": {"method": "r²SCAN+rVV10", "program": "our DFT code", "energy_above_hull_meV_per_atom": 227, "magnetic_order": "none"}, "notes_on_the_results": {"notes": ["Charges from +2 to −2 were calculated, in a supercell of 140 atoms whose images lie 10.8 Å apart. There, at one mean-value k-point, away from Γ, VASP relaxed eight defect structures with PBEsol, and then, with r²SCAN+rVV10, the best at each charge that the defect held. A relaxation stops, often at its first step in the second functional, once it is predicted to gain under 4 meV more in the first or 8 meV in the second, and that gain is counted. One that runs out of steps may have up to 50 meV left. The size correction (after Kumagai and Oba) uses a static permittivity of 5.1 to 5.4 by axis. Of two sites it is on the one that is lowest at a charge of 0, by 0.17 eV in PBEsol. Its other charges were started only there, and on another site its levels may differ.", "VASP then ran DD-RSH-CAM on one of the defect's structures and on the perfect cell, with the atoms held. Those are the states that were stable in r²SCAN or might become so, and the hybrid hasn't tested any other charge. The valence-band top is the perfect cell's highest level, moved by r²SCAN's step from its k-point to the true top, and the gap of 4.2 eV is DD-RSH-CAM's by our DFT code. DD-RSH-CAM's share of exact exchange falls from 100% at short range to 32% at long range, which is the inverse of the crystal's electronic permittivity, and is half way between at 0.4 Å.", "The defect is neutral at every Fermi level, with no level found in the gap. No positive state was found to be stable in the gap. No negative state was found to be stable in the gap.", "Counting from the valence-band top, the study from r²SCAN+rVV10's energies, in HSE06's gap of 2.6 eV, has no level in the gap.", "At a charge of 0, its nearest C (at first 1.62 Å away) moves about 0.2 Å inwards.", "At a charge of 0, DD-RSH-CAM leaves a force of 0.9 eV/Å, net of any in the perfect cell, on an atom, so that state might gain up to some tenths of an eV by relaxing.", "The remaining notes are on the crystal's structure and ground state.", "In our tests on crystals of molecules, so narrow a gap in r²SCAN+rVV10 was typically 25 to 40% narrower than HSE06's, which may itself be too narrow."]}, "run_times": {"this_property": ["Our DFT code, r²SCAN DFPT permittivity and Born charges with their ground state (70 atoms, 24 k-points, further k-points of its own for the field's response): 94 s on 16 vCPUs (Intel Xeon).", "Our DFT code, RPA@r²SCAN dielectric matrix at one q-point with its ground state (70 atoms, 2 k-points, 3,656 empty bands, 100 eV screening cutoff): 12 min on 16 vCPUs (Intel Xeon).", "Our DFT code, DD-RSH-CAM single point (70 atoms, 8 k-points): 4.0 min on 32 vCPUs (Intel Xeon).", "Our DFT code, DD-RSH-CAM's screened stand-in single point with band energies (70 atoms, 8 k-points, bands at 1 k-point): 5.9 min on 32 vCPUs (Intel Xeon).", "Our DFT code, r²SCAN single point, 2 runs (70 atoms): 8 s (12 k-points) and 15 s (40 k-points) on 16 vCPUs (AMD EPYC).", "Our DFT code, r²SCAN single point with band energies, 3 runs (70 atoms): from 13 s (12 k-points, bands at 17 k-points) to 38 s (12 k-points, bands at 52 k-points) on 16 vCPUs (AMD EPYC), summing to 68 s.", "Our DFT code, HSE06 single point with band energies (70 atoms, 8 k-points, bands at 1 k-point): 3.1 min on 32 vCPUs (Intel Xeon).", "Our DFT code, r²SCAN DFPT Γ-point phonons, permittivity and Born charges with their ground state (70 atoms, 24 k-points, further k-points of its own for the field's response): 5.0 min on 16 vCPUs (AMD EPYC).", "pydefect, finite-size charge corrections, 6 runs: 2 to 3 s each on 4 vCPUs (AMD EPYC), summing to 17 s.", "Its runs, timed or not, include those on the perfect crystal, and the semilocal search for the defect's structures."]}}